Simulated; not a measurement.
{"formula": "CaPd6Au2", "space_group": "P4_2/mnm", "property": "Bader charges", "method": {"name": "r²SCAN, with Bader's analysis of the density", "program": "our DFT code", "known_error": "In our tests on over 100 crystals, our DFT code's and VASP's mean charges of an element differed by 0.01 e in the median, and by about 0.3 e at most, in perchlorates, where our DFT code's match a calculation with all the electrons."}, "notes": ["Sites are numbered by element in the order of the structure's list, and are given only where an element's atoms differ by 0.05 e or more.", "A Bader charge is not an oxidation state: in a salt it's usually smaller, and in an alloy it also counts how the atoms share the space.", "Our own script averages the atoms' charges, and gives any maximum of the density on a bond between two like atoms of a non-metal or metalloid to those atoms.", "Electrons between the atoms, as in an electride, count as an atom's unless the density has a maximum there.", "The values leave out spin–orbit coupling."], "values": {"mean_charges_e": {"Ca": 1.34, "Pd": -0.1, "Au": -0.36}, "charges_of_unlike_sites_e": {"Pd1": -0.16, "Pd2": -0.08}, "mean_basin_volumes_Å3": {"Ca": 11.1, "Pd": 16.4, "Au": 19.1}}, "structure": {"cell": {"a": 8.508, "c": 4.077}, "sites": [["Ca", "2a", 0, 0, 0], ["Pd", "4f", 0.3317, 0.3317, 0], ["Pd", "8i", 0.0032, 0.3376, 0], ["Au", "4g", 0.3256, 0.6744, 0]], "relaxed_in": "r²SCAN", "starting_structure": "a calculated one from the Alexandria database"}, "ground_state": {"method": "r²SCAN", "program": "our DFT code", "energy_above_hull_meV_per_atom": 15, "magnetic_order": "none"}, "run_times": {"this_property": ["Our DFT code, r²SCAN single point with Bader charges (18 atoms, 300 k-points): 66 s on 4 vCPUs (Intel Xeon)."]}}